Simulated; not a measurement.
{"material": "amorphous SiO₂/largely crystalline HfO₂ with an oxide layer of 50% Be and 50% Tm", "family": "dipole layers between amorphous silica and largely crystalline hafnia", "design": {"dopant": "Be", "codopant": "Tm", "share": 50}, "added_cations_1e14_per_cm2": {"Be": 3.63, "Tm": 3.63}, "method": "Learned potentials made this structure. NEP89 quenched the two films, and PET-MAD relaxed them, and then, with every mass set to 25 u, melted the middle of the stack at 5000 K, held it at 3200 K for 4.5 ps, cooled it to 1400 K in 9 ps and then to 100 K, and relaxed it. r²SCAN in our DFT code at 500 eV (PAW, Γ point, dipole correction) then relaxed it for up to 12 steps, towards 0.12 eV/Å. Atoms tagged 0 stayed where the potentials put them, and those tagged 2 moved as one body. The undoped stacks' and crystalline oxides' values were calculated beforehand in our DFT code, with the same PAW files. A threshold shift is the vacuum step of a blank, which is the same stack with a layer of HfO₂, less this stack's. The learned potential is poor for open 4f shells, so it melted Lu in place of Tm, and only the DFT relaxation tells the two apart. There Tm is trivalent, with its 4f electrons held in the core, so their levels are left out of the gap.", "check_against_measurements": "This method missed its check: for six elements, differences between mean shifts were 0.32 V off, where 0.25 was allowed and predicting no change gives 0.44. That supports a large change's direction, and not its size. The other quantities are unchecked. No measured shift was compared for Be. No measured shift was compared for Tm.", "limits": "There is no silicon channel, gate metal or fixed charge, and the layer was put at the interface by hand. The potentials have no explicit long-range electrostatics. PET-MAD's energies favour large dipoles more than r²SCAN's do, so it probably exaggerates differences between layers. The slab's free faces can set its gap. The melt's height is fixed by an assumed volume for each oxide, which the added thickness mostly repeats.", "note": "This is one small glass. Its step scatters from glass to glass by 0.6 to 1.2 V, depending on the layer, so only the mean of many is a prediction. A state's shares are as our DFT code divides it among the atoms, and another division would give other shares.", "caution": "Some of these results are doubtful; see the notes after them.", "zero_of_the_shifts": "The blank only adds HfO₂ to HfO₂, which should shift nothing, yet its vacuum step lies 0.26 ± 0.05 V from that of the stack with no layer, for an unknown cause. So the zero of these shifts is unsure by about that much, and those from the blank were mostly more negative than the measured ones. This layer's mean shift is negative from the blank and positive from the stack with no layer, so the calculation doesn't show which way it moves a threshold.", "threshold_shift_of_all_cells_V": {"mean": -0.06, "standard_error": 0.083, "cells": 127, "mean_from_the_stack_with_no_layer": 0.203}, "r2SCAN": {"vacuum_step_hafnia_less_silica_eV": -1.055, "slab_gap_eV": 3.877, "highest_filled_state_shares": {"Si": 0.0, "O": 0.93, "Hf": 0.07, "Tm": 0.0, "Be": 0.0}, "lowest_empty_state_shares": {"Si": 0.02, "O": 0.34, "Hf": 0.62, "Tm": 0.0, "Be": 0.02}, "threshold_shift_V": -0.193, "largest_force_left_eV_per_angstrom": 0.087, "dopants": {"Be": {"effective_coordination_number": 3.15, "oxygen_bond_angstrom": 1.576, "share_of_its_oxygens_on_Si": 0.33, "share_of_its_oxygens_on_Hf": 0.67}, "Tm": {"effective_coordination_number": 5.3, "oxygen_bond_angstrom": 2.203, "share_of_its_oxygens_on_Si": 0.44, "share_of_its_oxygens_on_Hf": 0.61}}, "Si_O_Si_bridges": 41, "oxygens_on_one_Si": 14, "O_O_bonds": 0}, "structure_from_the_learned_potentials": {"cell_angstrom": [10.5, 10.5, 28.0], "elements": "Si O O O O O O Si O Si O O Si O Si Si O O O O O O O Si O Si Si Si O Si O O Si O Si O O O Si Si O O O O O O Si Si O O O O O O Si Si O O O O O Si Si O O O O Si O Si O Si Hf O O Hf O O Hf Hf Hf O O Hf O O Hf O O O O O O Hf Hf O O Hf O O O O O O O O Hf O O Hf O O Hf Hf O O Hf O O O O O O Hf O Hf O O O Hf O O O Hf Hf Hf Hf O O O O O Hf Hf O O O Tm Be O Tm O O O Tm Be O O Be O Tm Be", "tags": "111010101010111010011001010101100011111010010110000111001101001101000001211112221112221121212212111211121112221221221211222121111212212121212222111111111111111111", "positions_angstrom": [[8.736, 3.48, 14.124], [0.142, 0.759, 11.2], [9.924, 6.744, 14.21], [4.388, 4.452, 5.996], [2.113, 9.574, 11.884], [7.135, 4.186, 5.929], [1.822, 1.952, 12.69], [8.097, 5.47, 6.304], [8.436, 9.688, 13.567], [2.338, 1.19, 5.74], [6.245, 0.988, 9.729], [5.652, 2.505, 7.373], [5.771, 6.28, 8.992], [7.243, 6.511, 9.711], [8.426, 6.52, 13.769], [0.326, 8.301, 8.365], [4.143, 9.057, 13.537], [5.387, 7.601, 7.974], [7.51, 8.94, 6.907], [7.257, 9.681, 11.288], [5.212, 4.406, 14.965], [2.685, 3.723, 7.708], [7.8, 0.941, 7.498], [0.65, 4.328, 10.118], [9.202, 10.196, 5.352], [5.852, 0.007, 11.006], [0.176, 9.542, 5.683], [0.661, 8.983, 16.177], [9.549, 5.746, 5.604], [0.324, 2.11, 12.113], [7.939, 7.386, 12.474], [5.148, 8.707, 5.712], [6.307, 1.23, 8.145], [0.181, 9.492, 7.297], [0.722, 9.702, 11.061], [3.802, 4.563, 12.299], [9.372, 7.787, 9.013], [4.592, 5.997, 10.076], [8.781, 6.262, 9.148], [5.132, 10.328, 5.968], [4.024, 2.505, 13.993], [1.743, 5.409, 5.768], [5.978, 4.854, 8.21], [0.311, 10.12, 15.052], [0.517, 6.892, 7.575], [3.172, 1.974, 9.72], [3.413, 5.726, 11.183], [0.481, 6.482, 6.001], [0.49, 7.967, 5.215], [2.345, 2.781, 5.283], [3.814, 0.568, 5.423], [4.66, 9.342, 10.937], [1.094, 9.028, 9.603], [2.042, 5.165, 10.444], [2.765, 4.144, 6.138], [6.256, 7.944, 6.643], [9.931, 5.397, 9.926], [1.673, 9.507, 17.318], [8.501, 5.274, 7.88], [3.032, 0.347, 15.382], [6.557, 0.323, 5.305], [7.849, 10.387, 6.236], [3.565, 8.781, 12.053], [9.922, 8.877, 11.591], [1.267, 0.123, 5.111], [0.858, 3.073, 9.098], [5.297, 0.058, 7.594], [2.272, 2.344, 8.454], [1.971, 1.234, 7.324], [5.749, 4.013, 6.819], [7.004, 6.656, 6.024], [8.399, 8.906, 12.108], [10.088, 2.152, 22.454], [4.372, 5.667, 17.086], [2.425, 4.238, 14.908], [6.993, 9.447, 15.064], [1.784, 2.277, 17.044], [3.69, 3.901, 22.881], [2.248, 7.4, 21.359], [4.839, 5.65, 22.447], [3.126, 3.9, 17.475], [5.33, 1.066, 12.082], [4.376, 2.244, 16.967], [10.086, 5.652, 22.463], [6.088, 5.65, 20.862], [6.13, 0.399, 22.828], [0.568, 1.967, 18.794], [2.012, 3.913, 19.194], [8.938, 7.403, 22.889], [1.841, 7.154, 19.198], [8.942, 0.408, 22.889], [10.095, 0.264, 19.062], [8.939, 3.9, 22.884], [4.837, 9.147, 22.453], [8.733, 0.108, 17.752], [0.838, 9.145, 20.877], [7.246, 3.932, 19.167], [8.56, 3.784, 17.485], [6.89, 5.506, 16.986], [0.881, 3.903, 22.827], [7.36, 7.288, 19.006], [9.667, 8.689, 16.952], [9.971, 3.807, 18.937], [3.366, 9.148, 21.065], [8.323, 0.242, 15.674], [4.776, 0.489, 18.871], [0.654, 5.525, 18.855], [8.617, 2.153, 21.065], [0.882, 0.402, 22.827], [7.503, 7.402, 21.355], [1.42, 7.601, 15.773], [3.69, 7.4, 22.88], [10.089, 9.151, 22.464], [5.747, 5.667, 18.81], [8.616, 9.154, 21.078], [3.362, 5.65, 21.064], [5.688, 2.379, 15.194], [0.845, 2.151, 20.872], [4.65, 3.908, 18.916], [7.255, 0.41, 19.086], [0.836, 5.655, 20.875], [3.369, 2.149, 21.07], [6.131, 3.907, 22.828], [5.82, 2.235, 18.717], [3.691, 0.398, 22.884], [5.698, 9.17, 18.739], [7.406, 2.614, 14.278], [4.306, 9.176, 17.234], [1.77, 5.416, 17.191], [7.504, 0.403, 21.361], [7.039, 9.045, 17.091], [8.615, 5.653, 21.074], [6.13, 7.396, 22.823], [8.173, 7.205, 17.145], [7.501, 3.903, 21.355], [3.178, 0.406, 17.48], [4.837, 2.15, 22.46], [9.424, 1.963, 17.364], [6.091, 2.156, 20.877], [9.495, 3.989, 15.496], [0.88, 7.402, 22.837], [6.091, 9.146, 20.87], [2.252, 3.9, 21.355], [2.253, 0.399, 21.356], [0.147, 3.559, 11.468], [9.824, 2.331, 13.451], [3.21, 7.188, 11.881], [3.738, 2.365, 11.732], [5.54, 5.295, 16.121], [8.234, 4.913, 13.454], [1.995, 2.035, 14.818], [5.566, 0.262, 14.951], [7.527, 7.306, 15.042], [2.21, 0.803, 19.199], [2.966, 7.499, 17.489], [3.83, 4.148, 14.049], [6.87, 2.582, 16.994], [9.592, 5.855, 17.465], [4.11, 10.198, 14.535], [4.745, 7.392, 19.018], [0.767, 5.588, 15.302], [9.402, 10.426, 14.6]]}, "structure_after_r2SCAN": {"cell_angstrom": [10.5, 10.5, 28.0], "elements": "Si O O O O O O Si O Si O O Si O Si Si O O O O O O O Si O Si Si Si O Si O O Si O Si O O O Si Si O O O O O O Si Si O O O O O O Si Si O O O O O Si Si O O O O Si O Si O Si Hf O O Hf O O Hf Hf Hf O O Hf O O Hf O O O O O O Hf Hf O O Hf O O O O O O O O Hf O O Hf O O Hf Hf O O Hf O O O O O O Hf O Hf O O O Hf O O O Hf Hf Hf Hf O O O O O Hf Hf O O O Tm Be O Tm O O O Tm Be O O Be O Tm Be", "tags": "111010101010111010011001010101100011111010010110000111001101001101000001211112221112221121212212111211121112221221221211222121111212212121212222111111111111111111", "positions_angstrom": [[8.876, 3.393, 13.986], [0.27, 0.719, 11.106], [10.102, 6.636, 14.028], [4.388, 4.452, 5.996], [2.251, 9.559, 11.819], [7.135, 4.186, 5.929], [1.958, 1.979, 12.536], [8.097, 5.47, 6.304], [8.571, 9.617, 13.446], [2.338, 1.19, 5.74], [6.267, 0.984, 9.726], [5.652, 2.505, 7.373], [5.781, 6.283, 8.98], [7.25, 6.514, 9.695], [8.592, 6.433, 13.619], [0.326, 8.301, 8.365], [4.303, 8.973, 13.448], [5.387, 7.601, 7.974], [7.51, 8.94, 6.907], [7.384, 9.607, 11.165], [5.373, 4.314, 14.845], [2.685, 3.723, 7.708], [7.8, 0.941, 7.498], [0.661, 4.322, 10.11], [9.202, 10.196, 5.352], [5.958, -0.087, 10.96], [0.176, 9.542, 5.683], [0.843, 8.911, 16.011], [9.549, 5.746, 5.604], [0.44, 2.067, 12.015], [8.1, 7.306, 12.327], [5.148, 8.707, 5.712], [6.307, 1.23, 8.145], [0.181, 9.492, 7.297], [0.858, 9.668, 11.001], [3.89, 4.53, 12.254], [9.377, 7.796, 9.026], [4.6, 5.97, 10.041], [8.79, 6.262, 9.148], [5.132, 10.328, 5.968], [4.152, 2.428, 13.885], [1.743, 5.409, 5.768], [5.978, 4.854, 8.21], [0.477, 10.065, 14.902], [0.517, 6.892, 7.575], [3.207, 1.953, 9.68], [3.45, 5.686, 11.161], [0.481, 6.482, 6.001], [0.49, 7.967, 5.215], [2.345, 2.781, 5.283], [3.814, 0.568, 5.423], [4.773, 9.249, 10.853], [1.196, 8.98, 9.549], [2.059, 5.132, 10.456], [2.765, 4.144, 6.138], [6.256, 7.944, 6.643], [9.95, 5.398, 9.915], [1.858, 9.426, 17.155], [8.501, 5.274, 7.88], [3.199, 0.274, 15.242], [6.557, 0.323, 5.305], [7.849, 10.387, 6.236], [3.678, 8.726, 11.986], [10.073, 8.833, 11.528], [1.267, 0.123, 5.111], [0.866, 3.059, 9.094], [5.297, 0.058, 7.594], [2.272, 2.344, 8.454], [1.971, 1.234, 7.324], [5.749, 4.013, 6.819], [7.004, 6.656, 6.024], [8.536, 8.838, 11.992], [10.29, 2.059, 22.303], [4.576, 5.599, 16.937], [2.59, 4.134, 14.877], [7.161, 9.365, 14.96], [1.957, 2.196, 16.91], [3.892, 3.808, 22.73], [2.45, 7.307, 21.208], [5.041, 5.556, 22.296], [3.315, 3.825, 17.31], [5.453, 0.924, 12.086], [4.558, 2.144, 16.84], [10.289, 5.558, 22.312], [6.29, 5.557, 20.711], [6.332, 0.306, 22.677], [0.76, 1.882, 18.652], [2.211, 3.833, 19.042], [9.141, 7.31, 22.738], [2.034, 7.072, 19.061], [9.144, 0.315, 22.738], [10.302, 0.168, 18.918], [9.142, 3.807, 22.733], [5.039, 9.054, 22.302], [8.937, 0.014, 17.619], [1.04, 9.052, 20.726], [7.442, 3.834, 19.024], [8.749, 3.687, 17.351], [7.093, 5.41, 16.829], [1.084, 3.81, 22.676], [7.579, 7.167, 18.86], [9.854, 8.6, 16.776], [10.166, 3.729, 18.786], [3.568, 9.055, 20.914], [8.487, 0.167, 15.548], [4.973, 0.398, 18.734], [0.856, 5.44, 18.717], [8.82, 2.06, 20.914], [1.084, 0.309, 22.676], [7.706, 7.309, 21.204], [1.587, 7.522, 15.611], [3.892, 7.307, 22.729], [10.291, 9.058, 22.313], [5.945, 5.589, 18.665], [8.819, 9.061, 20.927], [3.564, 5.557, 20.913], [5.847, 2.286, 15.064], [1.047, 2.058, 20.721], [4.845, 3.831, 18.754], [7.455, 0.314, 18.941], [1.038, 5.562, 20.724], [3.571, 2.056, 20.92], [6.333, 3.814, 22.676], [6.003, 2.152, 18.572], [3.893, 0.305, 22.732], [5.893, 9.088, 18.596], [7.546, 2.527, 14.113], [4.509, 9.096, 17.08], [1.984, 5.369, 17.071], [7.707, 0.31, 21.21], [7.235, 8.932, 16.965], [8.818, 5.56, 20.923], [6.332, 7.303, 22.672], [8.371, 7.101, 16.991], [7.704, 3.81, 21.204], [3.371, 0.318, 17.339], [5.039, 2.057, 22.309], [9.611, 1.87, 17.231], [6.293, 2.063, 20.726], [9.621, 3.906, 15.36], [1.083, 7.309, 22.686], [6.293, 9.053, 20.719], [2.454, 3.806, 21.204], [2.456, 0.306, 21.205], [0.139, 3.525, 11.43], [9.986, 2.222, 13.386], [3.252, 7.152, 11.835], [3.926, 2.324, 11.654], [5.737, 5.218, 15.978], [8.385, 4.825, 13.304], [2.106, 1.932, 14.69], [5.737, 0.179, 14.864], [7.71, 7.213, 14.891], [2.41, 0.721, 19.05], [3.15, 7.416, 17.34], [3.968, 4.054, 13.986], [7.051, 2.499, 16.842], [9.823, 5.772, 17.274], [4.298, 10.124, 14.433], [4.944, 7.311, 18.874], [0.889, 5.503, 15.228], [9.551, 10.359, 14.467]]}, "notes_on_the_results": {"known_limit": "Where our DFT code holds a lanthanide's 4f shell in the core, it uses pslibrary's PAW files with an added f projector. That projector was set by agreement with VASP, so a repeat in VASP isn't wholly independent. "}, "run_times": ["melt and quench of 2 cells with the learned potential PET-MAD, 64 runs (162 atoms): 2,083 to 5,245 s each on 4 vCPUs (AMD EPYC, Intel Xeon).", "r²SCAN relaxation in our DFT code, 128 runs (162 atoms): 116 to 1,040 s each on 16 vCPUs (AMD EPYC, Intel Xeon).", "HSE06 single point in our DFT code, 4 runs (162 atoms): 441 to 1,067 s each on 16 vCPUs (AMD EPYC, Intel Xeon)."]}